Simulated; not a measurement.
{"formula": "AgInSe2", "space_group": "I-42d", "property": "point defect", "of": {"defect": "interstitial H"}, "method": {"name": "r²SCAN+rVV10 supercell at one k-point, searched from several starting structures in PBEsol, corrected for its size, and set against HSE06's band edges", "program": "VASP 6.6.1, with our DFT code for the band edges and the permittivity, and pydefect 0.10.1 for the correction", "known_error": "Hydrogen's levels were 0.07 eV from measured ones on average in eight semiconductors; formation energies were 0.5 eV off for Schottky and Frenkel pairs, nearly all in halides, and a like calculation of neutral oxygen vacancies was 0.8 eV off."}, "notes": ["H₂ is taken as no richer than at 1000 K and 1 bar, and all else is at 0 K.", "Only its likeliest places were calculated, so a lower one may have been missed. Only the nearest neighbours are listed, so longer bonds may be left out.", "The remaining notes are on the crystal's structure and ground state.", "r²SCAN+rVV10 puts Cu's and Ag's filled d levels too high, so such a compound's gap is typically 0.6 to 1.1 eV too narrow, and can close."], "caution": "Some of these results are doubtful; see the notes after them.", "structure": {"cell": {"a": 6.117, "c": 11.803}, "sites": [["Ag", "4a", 0, 0, 0], ["In", "4b", 0, 0, 0.5], ["Se", "8d", 0.2555, 0.25, 0.125]], "relaxed_in": "r²SCAN+rVV10", "starting_structure": "a measured one from the Crystallography Open Database"}, "values": {"host_band_gap_eV": 0.93, "stable_charges": [1, 0], "transition_levels": [{"charges": "+1/0", "above_valence_band_eV": 0.92, "below_conduction_band_eV": 0.01, "kind": "shallow donor"}], "formation_energy_with_fermi_level_at_valence_band_top_eV": {"+1": 0.79, "0": 1.71, "-1": 2.98}, "formation_energy_with_fermi_level_in_mid_gap_eV": 1.25, "growth_for_these_energies": {"favours_the_defect": "most", "chemical_potentials_from_elements_at_0_K_eV": {"H": -0.71}, "in_equilibrium_with": ["H₂ gas at 1000 K and 1 bar"]}}, "ground_state": {"method": "r²SCAN+rVV10", "program": "our DFT code", "energy_above_hull_meV_per_atom": 0, "magnetic_order": "none"}, "notes_on_the_results": {"notes": ["Charges from +1 to −1 were calculated, in a supercell of 48 atoms whose images lie 11.3 Å apart. There, at one mean-value k-point, away from Γ, VASP relaxed ten defect structures with PBEsol, and then, with r²SCAN+rVV10, the best at each charge that the defect held. A relaxation stops, often at its first step in the second functional, once it is predicted to gain under 4 meV more in the first or 8 meV in the second, and that gain is counted. One that runs out of steps may have up to 50 meV left. The size correction (after Kumagai and Oba) uses a static permittivity of 10.5 to 11.1 by axis, from our DFT code's perturbation theory with r²SCAN. That functional gives this crystal a direct gap of only 0.41 eV, so the permittivity is a rough one, from a coarse k-mesh that avoids the points of high symmetry.", "Aligned by the mean electrostatic potential, HSE06's valence-band top lies 0.35 eV below r²SCAN+rVV10's, and its conduction-band bottom 0.24 eV above r²SCAN+rVV10's, whose gap is 0.35 eV with the supercell's settings. Unless it is said below, a deep level stays put while those edges move, so its depth changes by that edge's shift.", "The level (+1/0) is shallow: no deeper state of its electron was found by a search that began in PBEsol, and a hydrogen-like model with a calculated band mass of 0.09 free-electron masses binds it by roughly 0.011 eV. No negative state was found to be stable in the gap (though the crossing (+1/−1) lies only 0.16 eV inside the conduction band).", "At a charge of +1, it has 1 Se at 1.52 Å.", "At a charge of −1 it or the atoms near it can rearrange, but the best such structure that was found misses being stable by 0.34 eV where it comes nearest: it has 2 In at 1.96 Å."]}, "run_times": {"this_property": ["Our DFT code, r²SCAN single point, 2 runs (8 atoms): 8 s (75 k-points) and 14 s (200 k-points) on 4 vCPUs.", "Our DFT code, r²SCAN single point with band energies, 3 runs (8 atoms, 5×5×5 k-mesh): from 10 s (bands at 3 k-points) to 20 s (bands at 70 k-points) on 4 vCPUs (AMD EPYC), summing to 40 s.", "Our DFT code, HSE06 single point, 2 runs (8 atoms, 75 k-points): 35 to 37 s each on 16 vCPUs (AMD EPYC).", "Our DFT code, r²SCAN DFPT permittivity and Born charges with their ground state (8 atoms, 75 k-points): 2.3 min on 16 vCPUs (AMD EPYC).", "Our DFT code, r²SCAN DFPT Γ-point phonons with their ground state (8 atoms, 75 k-points): 11 min on 16 vCPUs (AMD EPYC).", "pydefect, finite-size charge corrections, 10 runs: 2 to 3 s each on 4 vCPUs (AMD EPYC), summing to 24 s.", "Its runs, timed or not, include those on the perfect crystal, and any on an element, but not those behind its hull of competing phases."]}}